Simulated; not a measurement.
{"reaction": "WOF4(py) → WOF4 + pyridine", "what": "Loss of py from tetrafluorooxo(pyridine)tungsten as a neutral molecule, in the gas", "ligands": {"py": "pyridine"}, "about": "Each species is calculated as one uncharged molecule in vacuum, in its lowest form found, whatever its form in a real solid, liquid or vapour. Molecules are chosen to fill series, and some have never been made.", "series": ["Loss of L from WOF4L as a neutral molecule, in the gas"], "method": {"program": "The DFT code, in Gaussian basis sets, with all electrons and scalar relativity (X2C).", "structures": "Shapes, conformers and spins were searched with the learned potential OrbMol-v2. The lowest few of each spin were then relaxed in PBE0-D3(BJ), which also gave the harmonic vibrations. That used x2c-TZVPPall on C and H, and the energies' basis on other atoms.", "energies": "Single points on those structures, each with a search for lower electronic states, in x2c-TZVPPall (quadruple zeta from K on) with added diffuse functions, and with no counterpoise correction. Open shells are unrestricted, and so is a singlet where that lowers it. Each species has the spin that is lowest in ωB97M-V, which is the main method. ωB97M(2) is a double hybrid.", "CCSD(T)": "On restricted Hartree–Fock orbitals, in x2c-TZVPPall, plus MP2's change on going to x2c-QZVPPall with added diffuse functions. Hf to Hg instead have cc-pwCVTZ-PP and cc-pwCVQZ-PP, with core potentials. The valence is correlated, with any shells just under it, and the rest is frozen. It isn't extrapolated to a complete basis.", "thermal_terms": "An ideal gas at 1 bar, of rigid rotors with PBE0-D3(BJ)'s unscaled harmonic vibrations. The entropy of modes under about 100 cm⁻¹ is damped by Grimme's formula. Only one conformer counts, so entropies and free energies of floppy molecules are rough. All the methods share these terms, and the spin–orbit shift.", "charges_and_bond_orders": "Intrinsic charges and spin populations come from the DFT code's own form of intrinsic atomic orbitals, and bond orders are Wiberg–Mayer indices in similar orbitals.", "spin_orbit_coupling": "Its shift is that of self-consistent two-component PBE0, in a triple-zeta basis with spin–orbit core potentials on heavy atoms. A light degenerate radical has its first-order lowering instead, and a free F, Cl or Br atom has its hydride's shift plus that lowering (an atom's from the DFT code's built-in PBE atom)."}, "check_against_measurements": "On 25 measured binding enthalpies of neutral ligands (mostly CO on transition metals, and amines and ethers on group 13), ωB97M-V is off by a mean of 13 kJ/mol (12%), and misses the marks that were set beforehand. Its changes between like molecules are 52% off, and 23 of the 27 clear ones have the right sign. The other methods' mean errors are PBE0-D3(BJ) 14% (a miss), r²SCAN-D4 17% (a miss), ωB97M(2) 27% (a miss), CCSD(T) 9.9% on 18. CCSD(T)'s leaves out 2 cases with a free Cu atom or opposed spins, withheld by a rule made after this check showed that such values can be far off.", "check_of_the_search": "Of 139 random reactions that were searched again, with 2.5 times the effort and other random starts, 0 of 263 species and 2 of 32 saddles came out over 4 kJ/mol lower. The largest fall in a barrier was 41 kJ/mol (13%). The reaction enthalpies moved by a mean of 0.1 kJ/mol (0.04%). That leaves out 1 whose repeat hadn't ended.", "products_less_reactants": {"enthalpy_at_298_K_kJ_per_mol": {"ωB97M-V": 113.8, "PBE0-D3(BJ)": 107.6, "r²SCAN-D4": 110.0, "ωB97M(2)": 119.5, "CCSD(T)": 119.9}, "agreement": "The 5 values agree on its sign. They span 12 kJ/mol, or 11% of ωB97M-V's.", "its_parts_kJ_per_mol": {"ωB97M-V electronic energy": 121.2, "spin–orbit shift": -0.5, "PBE0-D3(BJ) zero-point energy": -5.8, "heating to 298 K": -1.0}, "PBE0-D3(BJ)_entropy_at_298_K_J_per_mol_K": 166, "ωB97M-V_Gibbs_energy_at_1_bar_kJ_per_mol": {"298 K": 65, "500 K": 29, "700 K": -5}, "D3(BJ)_dispersion's_part_of_PBE0's_value_kJ_per_mol": 15.2}, "the_broken_bond_in_PBE0-D3(BJ)": {"ligand": "py", "distances_Å": {"W–N": 2.401}, "bond_order": 0.24, "relaxed_force_constant_N_per_m": 91, "ligand's_intrinsic_charge_e": 0.17, "ligand's_Bader_charge_e": 0.12, "electronic_energy_to_part_the_unrelaxed_fragments_kJ_per_mol": 134, "their_relaxation_afterwards_kJ_per_mol": {"the rest": -17, "the ligand": -1}}, "ceilings_on_the_rate": {"method": "A rough ceiling, as no path was searched: the equilibrium constant, times the rate at which the two products would rejoin if every collision of hard spheres 5 Å across did so, and at most kT/h. A barrier to rejoining, a change of spin or the need to line up makes the real rate lower, perhaps by powers of ten. It's the forward rate alone, in the high-pressure limit, so a small molecule at a reactor's pressure can be far slower, and a surface far faster. The rates aren't checked against measurements, and an error of 10 kJ/mol changes one 8-fold at 300 °C. The methods share their entropies, whose error can be tenfold too, and isn't in the spread.", "200 °C": {"log10_of_the_rate_per_s": {"ωB97M-V": 5.9, "PBE0-D3(BJ)": 6.6, "r²SCAN-D4": 6.3, "ωB97M(2)": 5.3, "CCSD(T)": 5.3}, "spread_across_methods_in_powers_of_ten": 1.4, "in_ωB97M-V": {"set_by": "the products' parting", "ΔH_kJ_per_mol": 111, "log10_of_the_prefactor_of_exp(−ΔH/RT)_per_s": 18.2}}, "300 °C": {"log10_of_the_rate_per_s": {"ωB97M-V": 8.1, "PBE0-D3(BJ)": 8.7, "r²SCAN-D4": 8.5, "ωB97M(2)": 7.6, "CCSD(T)": 7.6}, "spread_across_methods_in_powers_of_ten": 1.1, "in_ωB97M-V": {"set_by": "the products' parting", "ΔH_kJ_per_mol": 110, "log10_of_the_prefactor_of_exp(−ΔH/RT)_per_s": 18.1}}, "400 °C": {"log10_of_the_rate_per_s": {"ωB97M-V": 9.6, "PBE0-D3(BJ)": 10.1, "r²SCAN-D4": 9.9, "ωB97M(2)": 9.2, "CCSD(T)": 9.2}, "spread_across_methods_in_powers_of_ten": 0.9, "in_ωB97M-V": {"set_by": "the products' parting", "ΔH_kJ_per_mol": 108, "log10_of_the_prefactor_of_exp(−ΔH/RT)_per_s": 18.0}}}, "species": [{"species": "WOF4(py)", "name": "tetrafluorooxo(pyridine)tungsten", "formula": "C5H5F4NOW", "spin": "singlet", "starts_relaxed": {"by the learned potential": 40, "by DFT, until clearly higher": 2}, "in_PBE0-D3(BJ)": {"bonds_to_the_centre": [{"ligand": "O", "count": 1, "distances_Å": {"W–O": 1.678}, "bond_order": 1.92, "relaxed_force_constant_N_per_m": 983, "ligand's_intrinsic_charge_e": -0.49}, {"ligand": "F", "count": 4, "distances_Å": {"W–F": 1.86}, "bond_order": 0.73, "relaxed_force_constant_N_per_m": 440, "ligand's_intrinsic_charge_e": -0.48}, {"ligand": "py", "count": 1, "distances_Å": {"W–N": 2.401}, "bond_order": 0.24, "relaxed_force_constant_N_per_m": 91, "ligand's_intrinsic_charge_e": 0.17}], "angles_degrees": {"F–W–F": [88, 89, 159], "F–W–N": [80], "F–W–O": [100], "N–W–O": [180]}, "centre's_charge_e": {"intrinsic": 2.24, "Bader": 3.31}, "dipole_moment_D": 6.88, "highest_filled_level_eV": -8.63, "orbital_gap_eV": 5.75, "zero_point_energy_kJ_per_mol": 274.0, "entropy_at_298_K_J_per_mol_K": 456, "strongest_harmonic_infrared_bands_[cm⁻¹,km/mol]": [[663, 285], [672, 104], [715, 121], [1053, 78], [1076, 222]], "atoms_Å": "W 0.000 0.000 0.000; O 1.446 0.053 -0.849; F -0.490 1.793 -0.054; F -0.091 -1.814 0.397; F -1.199 -0.293 -1.391; F 0.617 0.271 1.733; C -2.161 -0.761 2.356; C -3.331 -0.825 3.088; C -4.447 -0.152 2.619; C -4.350 0.560 1.434; C -3.142 0.573 0.764; N -2.069 -0.075 1.216; H -1.262 -1.270 2.681; H -3.359 -1.393 4.007; H -5.379 -0.181 3.169; H -5.195 1.101 1.030; H -3.017 1.114 -0.165"}}, {"species": "WOF4", "name": "tetrafluorooxotungsten", "formula": "F4OW", "spin": "singlet", "starts_relaxed": {"by the learned potential": 16, "by DFT, until clearly higher": 3}, "in_PBE0-D3(BJ)": {"bonds_to_the_centre": [{"ligand": "O", "count": 1, "distances_Å": {"W–O": 1.666}, "bond_order": 1.96, "relaxed_force_constant_N_per_m": 1038, "ligand's_intrinsic_charge_e": -0.49}, {"ligand": "F", "count": 4, "distances_Å": {"W–F": 1.843}, "bond_order": 0.77, "relaxed_force_constant_N_per_m": 486, "ligand's_intrinsic_charge_e": -0.45}], "angles_degrees": {"F–W–F": [86, 149], "F–W–O": [105]}, "centre's_charge_e": {"intrinsic": 2.3, "Bader": 3.28}, "dipole_moment_D": 0.4, "highest_filled_level_eV": -11.69, "orbital_gap_eV": 7.7, "zero_point_energy_kJ_per_mol": 34.0, "entropy_at_298_K_J_per_mol_K": 340, "strongest_harmonic_infrared_bands_[cm⁻¹,km/mol]": [[239, 43], [302, 13], [705, 451], [744, 46], [1106, 109]], "atoms_Å": "W 0.000 0.000 0.000; O -1.034 -1.286 0.222; F -0.773 1.410 0.900; F 1.381 -0.655 -1.030; F -0.579 0.834 -1.538; F 1.187 -0.078 1.408"}}, {"species": "pyridine", "name": "pyridine", "formula": "C5H5N", "smiles": "c1ccncc1", "spin": "singlet"}], "run_times": ["search over shapes, conformers and spins, with the learned potential OrbMol-v2, 3 runs (6 to 17 atoms): 12 to 83 s each on 4 vCPUs (AMD EPYC, Intel Xeon).", "PBE0-D3(BJ) relaxations and vibrations, in the DFT code (17 atoms): 704 s on 8 vCPUs (AMD EPYC).", "single points in four functionals, with PBE0's charges and bond orders, in the DFT code (17 atoms): 207 s on 8 vCPUs (AMD EPYC).", "PBE0-D3(BJ) relaxations and vibrations, in the DFT code, 2 runs (6 to 11 atoms): 23 to 369 s each on 4 vCPUs (AMD EPYC).", "single points in four functionals, with PBE0's charges and bond orders, in the DFT code, 2 runs (6 to 11 atoms): 44 to 45 s each on 4 vCPUs (AMD EPYC).", "PBE0 single points without and with spin–orbit coupling, in the DFT code (17 atoms): 32 s on 8 vCPUs (AMD EPYC).", "CCSD(T) in a triple-zeta basis, and MP2 in a quadruple-zeta one, in the DFT code (17 atoms): 35 s on one H200.", "PBE0 single points without and with spin–orbit coupling, in the DFT code, 2 runs (6 to 11 atoms): 5 to 8 s each on 4 vCPUs (AMD EPYC).", "CCSD(T) in a triple-zeta basis, and MP2 in a quadruple-zeta one, in the DFT code, 2 runs (6 to 11 atoms): 17 to 30 s each on 16 vCPUs (AMD EPYC).", "PBE0-D3(BJ) single points of the two unrelaxed fragments, in the DFT code (6 atoms): 13 s on 8 vCPUs (AMD EPYC)."]}